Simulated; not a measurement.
{"formula": "Sr2ZnGe2O7", "space_group": "P-42_1m", "property": "band gap under pressure", "method": {"name": "r²SCAN, from cells of slightly less and more volume with the shape and atoms relaxed, at 0 K", "program": "dft", "known_error": "In our tests of r²SCAN on nine mostly stiff crystals without moments, the gap's dE/d ln V was on average 1.0 eV from the measured one and its dE/dP 7 meV per GPa, though a soft crystal's error per GPa can be many times that."}, "notes": ["The remaining notes are on the crystal's structure and ground state.", "The gap in r²SCAN is typically 20 to 30% too narrow, by our tests."], "structure": {"cell": {"a": 8.153, "c": 5.33}, "sites": [["Sr", "4e", 0.1651, 0.6651, 0.4932], ["Zn", "2a", 0, 0, 0], ["Ge", "4e", 0.3569, 0.8569, 0.0474], ["O", "2c", 0, 0.5, 0.8199], ["O", "4e", 0.3616, 0.8616, 0.7245], ["O", "8f", 0.082, 0.1787, 0.7931]], "relaxed_in": "r²SCAN", "starting_structure": "a measured one from the Crystallography Open Database"}, "values": {"gap_slope_with_pressure_meV_per_GPa": 34.5, "gap_slope_with_log_volume_eV": -2.98, "least_direct_gap_slope_with_log_volume_eV": -1.32, "hydrostatic_bulk_modulus_GPa": 86.5}, "ground_state": {"method": "r²SCAN", "program": "dft", "energy_above_hull_meV_per_atom": 0, "band_gap_eV": 3.77, "magnetic_order": "none"}, "notes_on_the_results": {"notes": ["With 2% less and more volume (steps of 0.02 in ln V), and the shape and atoms relaxed, the pressure changes by +1.80 and −1.66 GPa, which is a bulk modulus of 86.5 GPa. Each 1% of volume changes a by 0.32% and c by 0.36%.", "The r²SCAN gap changes by +56 meV when squeezed and by −63 meV when stretched, so dE/d ln V is −2.98 eV and dE/dP is 34.5 meV per GPa.", "The least direct gap changes by +24 meV when squeezed and by −29 meV when stretched, so its dE/d ln V is −1.32 eV and its dE/dP is 15.3 meV per GPa."]}, "run_times": {"this_property": ["r²SCAN relaxation in a fixed cell, 5 runs (24 atoms, 175 k-points): from 12 s (1 step) to 40 s (5 steps) on 16 vCPUs (AMD EPYC), summing to 2.1 min.", "r²SCAN single point with band energies (24 atoms, 24 k-points, bands at 30 k-points): 13 s on 16 vCPUs (AMD EPYC).", "r²SCAN single point with band energies, 2 runs (24 atoms, 24 k-points, bands at 19 k-points): 24 to 25 s each on 4 vCPUs (AMD EPYC).", "Together these used 40 vCPU-minutes."]}}